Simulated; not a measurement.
{"formula": "ZnScCrS4", "space_group": "Imma", "property": "magnetic ordering temperature, exchange couplings and magnons", "method": {"name": "r²SCAN fit to collinear orders' energies, with a classical Monte Carlo", "program": "The DFT code and UppASD 6.0.2", "known_error": "On insulators in our tests, it came within a quarter of the measured ordering temperature for 8 of 17, and was mostly too high."}, "notes": ["The couplings are from the energies of collinear orders, with the relaxed crystal held. 14 runs were made, in cells of up to 28 atoms. The k-meshes have 24 to 48 points.", "The magnons are from linear spin-wave theory without anisotropy.", "The Curie–Weiss temperature is much rougher than an ordering temperature, and can have the wrong sign where couplings compete.", "A coupling's neighbours are the number of such pairs that an atom of its first site has, on average.", "With the same couplings, quantum spins S would have mean-field and Curie–Weiss temperatures (S + 1)/S times as large as these classical ones.", "For Cr, Mn, Fe and Ni, r²SCAN's couplings are about 1.2 to 2.2 times too strong (judging by Alaei et al., arXiv:2504.15764). Classical spins order too low, which partly hides that in the temperature.", "The remaining notes are on the crystal's structure and ground state.", "r²SCAN can choose the wrong magnetic order, or give one to a crystal that really has none."], "caution": "Some of these results are doubtful; see the notes after them.", "structure": {"cell": {"a": 7.238, "b": 7.263, "c": 10.244}, "sites": [["Zn", "4e", 0, 0.25, 0.6281], ["Sc", "4c", 0.25, 0.25, 0.25], ["Cr", "4a", 0, 0, 0], ["S", "8h", 0, 0.0058, 0.237], ["S", "8i", 0.2279, 0.25, 0.9999]], "relaxed_in": "r²SCAN", "starting_structure": "a calculated one from the Alexandria database"}, "values": {"neel_temperature_K": 53, "mean_field_temperature_K": 89, "curie_weiss_temperature_K": 19, "model_keeps_the_order": true, "magnon_bandwidth_meV": 29, "fastest_magnon_speed_km_per_s": 4.7, "slowest_magnon_speed_km_per_s": 2.4, "mean_spins_with_what_they_induce_μB": {"Cr": 3.0}, "chief_couplings": [{"pair": "Cr–Cr", "distance_Å": 3.63, "neighbours": 2, "spins": "parallel", "J_meV": 8.6}, {"pair": "Cr–Cr", "distance_Å": 6.27, "neighbours": 4, "spins": "opposed", "J_meV": -0.44}, {"pair": "Cr–Cr", "distance_Å": 7.25, "neighbours": 8, "spins": "opposed", "J_meV": -0.9}, {"pair": "Cr–Cr", "distance_Å": 7.25, "neighbours": 2, "spins": "parallel", "J_meV": -0.5}, {"pair": "Cr–Cr", "distance_Å": 7.26, "neighbours": 2, "spins": "parallel", "J_meV": -1.1}]}, "ground_state": {"method": "r²SCAN", "program": "dft", "energy_above_hull_meV_per_atom": 30, "magnetic_order": "antiferromagnetic"}, "notes_on_the_results": {"notes": ["They are fitted to E = −Σ J e·e over pairs of unit vectors, so a positive J favours parallel spins. There are 6 couplings, out to 7.3 Å, which take in those of longer bonds. The fit misses the energies by 0.26 meV per spin, where those energies span 25 meV per spin. So large a misfit could hide weak couplings that matter, so the results are rough.", "All of one atom's couplings add up to: Cr +23.0 meV. In such a sum each counts as positive where it favours this order. In the model, parallel spins lie 9.0 meV per spin above this order, with the structure held.", "In the model this order is stable against every small turn, so no spiral, canting or other order lies lower.", "The remaining notes are on the crystal's structure and ground state.", "Without a U, the gap in r²SCAN of a compound with moments on an open d shell can be several times too narrow."]}, "run_times": {"this_property": ["r²SCAN single point, 5 runs (spin-polarised): from 17 s (14 atoms, 48 k-points) to 80 s (28 atoms, 24 k-points) on 4 vCPUs (AMD EPYC), summing to 4.0 min.", "r²SCAN single point, 9 runs (28 atoms, 24 k-points, spin-polarised): 11 to 21 s each on 16 vCPUs (AMD EPYC), summing to 2.2 min.", "UppASD, classical Heisenberg Monte Carlo temperature scan with the model's ground state and spin waves (4 spins and 36 couplings per cell, supercells of some thousands of spins): 17 s on 16 vCPUs (Intel Xeon).", "Together these used 55 vCPU-minutes."]}}